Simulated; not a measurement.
{"formula": "Bi2O3", "space_group": "P-42_1c", "property": "point defect", "of": {"defect": "Cl on O's site", "site": ["O", "8e", 0.1794, 0.2111, 0.5467]}, "method": {"name": "HSE06 supercell at one k-point, with the atoms held where r²SCAN left them after a search in PBEsol, and corrected for its size", "program": "VASP 6.6.1, with our DFT code for the band gap and the permittivities, and pydefect 0.10.1 for the correction", "known_error": "Twenty donors' levels were 0.13 eV from measured ones on average, but the eight deeper than 0.1 eV were 0.3 off and the worst 1.2."}, "notes": ["Charges from +1 to −1 were calculated, in a supercell of 60 atoms whose images lie 9.7 Å apart. There, at one mean-value k-point, away from Γ, VASP relaxed eleven defect structures with PBEsol, and then, with r²SCAN, the best at each charge that the defect held. A relaxation stops, often at its first step in the second functional, once it is predicted to gain under 4 meV more in the first or 8 meV in the second, and that gain is counted. One that runs out of steps may have up to 50 meV left. The size correction (after Kumagai and Oba) uses a static permittivity of 19 to 42 by axis. Of two sites it is on the one that is lowest at a charge of +1, by 1.35 eV in PBEsol. Its other charges were started only there, and on another site its levels may differ.", "Only the nearest neighbours are listed, so longer bonds may be left out.", "A shallow level's depth isn't the hybrid's own, since the model takes its mass and permittivity from the study in r²SCAN. In such a compound of Bi, HSE06's gap may be too wide as well as too narrow, and the levels' depths err with it.", "The remaining notes are on the crystal's structure and ground state.", "A real form can lie above another if it is made at high pressure or temperature. DFT can also misrank two forms, as r²SCAN puts rutile above anatase, and hcp Co above bcc.", "With spin–orbit coupling a gap in r²SCAN is usually too narrow, so it needn't be nearer the real one than the gap without."], "caution": "Some of these results are doubtful; see the notes after them.", "structure": {"cell": {"a": 7.851, "c": 5.637}, "sites": [["Bi", "8e", 0.0271, 0.2586, 0.243], ["O", "4d", 0, 0.5, 0.4018], ["O", "8e", 0.1794, 0.2111, 0.5467]], "relaxed_in": "r²SCAN", "starting_structure": "a measured one from the Crystallography Open Database"}, "values": {"host_band_gap_eV": 2.68, "stable_charges": [1, 0], "transition_levels": [{"charges": "+1/0", "above_valence_band_eV": 2.68, "below_conduction_band_eV": 0.0, "kind": "shallow donor"}]}, "ground_state": {"method": "r²SCAN", "program": "our DFT code", "energy_above_hull_meV_per_atom": 8, "magnetic_order": "none"}, "notes_on_the_results": {"notes": ["VASP then ran HSE06 on two of the defect's structures and on the perfect cell, with the atoms held. Those are the states that were stable in r²SCAN or might become so, and the hybrid hasn't tested any other charge. The valence-band top is the perfect cell's highest level, moved by r²SCAN's step from its k-point to the true top, and the gap of 2.7 eV is HSE06's by our DFT code. These values leave out spin–orbit coupling, which narrows the ground state's gap by 0.17 eV.", "As the Fermi level rises through the gap, the defect's charge goes from +1 to 0. (+1/0) is shallow: no deeper state of its electron was found, and a hydrogen-like model with a calculated band mass of 0.35 free-electron masses binds it by under 0.01 eV. No negative state was found to be stable in the gap.", "Counting from the valence-band top, the study from r²SCAN's energies, in the same gap, has (+1/0) shallow, under 0.01 eV from the conduction-band bottom by a hydrogen-like model.", "At a charge of +1, it has 3 Bi at 2.74 to 2.98 Å and 6 O at 3.00 to 3.34 Å, where O had 3 Bi at 2.12 to 2.38 Å and 6 O at 2.79 to 3.12 Å, and lies 0.5 Å off the site.", "In HSE06 some of the charge is in a band at a charge of 0, so that state is left out.", "At a charge of −1 the extra electrons spread widely from each of the search's usual starting structures that settled in PBEsol, whose conduction band lies too low. So four distorted starting structures were relaxed again at a k-point where that band lies 0.43 eV higher. None gave a settled structure with those electrons localised in the gap. A DX centre isn't ruled out.", "These further numbers aren't settled. A state at a charge of 0 isn't counted, since some of the charge is in a band. If it is counted, then by HSE06's own states, at +1 and 0, (+1/0) lies 0.50 eV inside the conduction band. The energy of so spread an electron depends on the cell. At its one k-point, the perfect crystal's lowest empty level lies 0.61 eV above the conduction-band bottom, and the electron gains up to 0.13 eV by exchange with itself.", "The remaining notes are on the crystal's structure and ground state.", "The crystal lies 8 meV per atom above another structure of this formula, a measured one (COD 1526458) in space group P2_1/c.", "Without spin–orbit coupling, a wide gap in r²SCAN of an oxide of Bi is typically within about 10% of the measured edge of absorption."]}, "run_times": {"this_property": ["Our DFT code, r²SCAN single point (20 atoms, 24 k-points): 14 s on 4 vCPUs (AMD EPYC).", "Our DFT code, HSE06 single point (20 atoms, 36 k-points): 66 s on 16 vCPUs (AMD EPYC).", "Our DFT code, r²SCAN single point with band energies (20 atoms, 54 k-points, bands at 4 k-points): 16 s on 4 vCPUs (AMD EPYC).", "Our DFT code, r²SCAN DFPT Γ-point phonons, permittivity and Born charges with their ground state (20 atoms, 48 k-points, further k-points of its own for the field's response): 80 s on 16 vCPUs (AMD EPYC).", "pydefect, finite-size charge corrections, 11 runs: 2 s each on 4 vCPUs, summing to 22 s.", "Its runs, timed or not, include those on the perfect crystal, and the semilocal search for the defect's structures."]}}